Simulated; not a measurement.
{"material": "amorphous Si₅₅N₄₅ at 2.652 g/cm³", "family": "covalent amorphous films", "design": {"base": "Si", "second": "N", "second_percent": 45, "third": null, "third_percent": 0, "fourth": null, "fourth_percent": 0, "packing": 94}, "nominal_atomic_percent": {"N": 45.0, "Si": 55.0}, "method": "One cell of this glass, which learned potentials quenched from the melt and DFT then relaxed. One cell's values scatter about the glass's. Springs hindered gas molecules from forming while it was hot, and where there is Si they also hinder any O from bonding to C or H. The density is an input. So fast a quench leaves far more dangling bonds than a real film has, and the composition may really crystallise or unmix. VASP then calculated the cells in r²SCAN+rVV10 at one k-point, without spin. A cell counts as relaxed if no force is over 0.15 eV/Å. A learned potential proposes how the ions follow a strain or a field, and directions in which it slides are pinned. That can leave one cell's modulus a fifth too high. The moduli are Voigt's averages, an upper bound. Neighbours are counted within 0.4 Å of the sum of their covalent radii but not across four-membered rings, and their means are over the atoms other than hydrogen. The mean bond length averages each kind of bond's median, and leaves out bonds to hydrogen. The formation energy is from the elements' crystals and molecules, whose runs had their own cutoff and k-meshes, with no correction. The electrons' responses are plain r²SCAN's. The spectrum is of independent electrons on a finer mesh, with the empty bands raised by HSE06's shift. The index is at 633 nm, from ε∞ in a finite field, with that spectrum's dispersion. A defect's absorption can pull a cell's index below √ε∞.", "check_against_measurements": {"summary": "Against measurements on deposited films, at their measured densities, this method's mean error, and its root-mean-square error in a change, were: Young's modulus 15% high and 31% (9 cases, and 4 with no value); index 31% high and 76% (10 cases, and 7 with no value); dielectric constant κ 4% low and 23% (13 cases, and 1 with no value). Over amorphous materials of all sorts, they were 1% high and 2% for 50 bond lengths, and 1% high and 13% for 53 coordination numbers. The index did no better than predicting no change. No formation energy or thermal conductivity was compared.", "properties": {"Young's modulus": {"bar": "missed, with an error in a change of 31%, against a bar of 22% and 143% for predicting no change", "least_change_taken_as_resolved": "37%"}, "dielectric constant κ": {"bar": "missed, with an error in a change of 23%, against a bar of 15% and 40% for predicting no change", "least_change_taken_as_resolved": "27%"}, "mean bond length": {"bar": "missed, with an error in a change of 2.7% among films, against a bar of 2% and 22% for predicting no change", "least_change_taken_as_resolved": "4%"}, "mean coordination number": {"bar": "missed, with an error in a change of 13% (15% among films), against a bar of 10% and 69% for predicting no change", "least_change_taken_as_resolved": "17%"}}, "failed": {"refractive index": "an error in a change of 76%, against a bar of 3.5% and 18% for predicting no change"}}, "atoms_in_the_cell": {"N": 44, "Si": 54}, "density_g_per_cm3": 2.652, "youngs_modulus_gpa": 188.588, "mean_coordination": 3.49, "mean_bond_length_angstrom": 1.921, "formation_energy_ev_per_atom": -0.707, "pressure_gpa": -7.323, "static_dielectric_constant": 11.534, "refractive_index": 2.889, "bulk_modulus_gpa": 113.005, "shear_modulus_gpa": 77.172, "electronic_dielectric_constant": 7.19, "hse06_gap_between_levels_at_gamma_ev": 1.06, "failures": [], "structure_from_the_learned_potential": {"cubic_cell_side_angstrom": 11.012, "positions_angstrom": {"N": [[3.216, 3.403, 5.341], [8.068, 5.386, 9.093], [7.611, 2.001, 2.773], [6.243, 6.102, 0.028], [10.048, 0.614, 3.613], [6.164, 3.349, 9.882], [10.266, 10.509, 6.05], [1.647, 1.132, 4.932], [7.221, 6.098, 6.178], [4.603, 5.334, 8.637], [10.756, 7.801, 5.931], [8.341, 10.543, 1.547], [4.818, 2.683, 2.583], [1.101, 9.589, 4.167], [6.748, 4.685, 3.488], [9.428, 5.593, 3.667], [10.801, 3.939, 10.877], [1.949, 3.066, 2.88], [7.803, 0.834, 6.408], [8.756, 1.831, 0.007], [0.183, 0.743, 10.191], [7.095, 3.645, 7.272], [2.068, 0.835, 7.962], [10.409, 6.893, 8.746], [1.631, 6.327, 7.62], [1.702, 3.021, 9.036], [10.068, 3.097, 2.351], [6.108, 1.091, 0.746], [5.968, 2.485, 5.093], [3.899, 1.557, 10.114], [7.959, 7.98, 8.103], [10.087, 1.635, 8.138], [9.511, 8.864, 3.599], [8.206, 6.889, 1.992], [0.392, 3.872, 4.616], [8.143, 4.352, 0.926], [8.86, 10.6, 8.851], [8.259, 8.089, 10.533], [8.819, 3.044, 5.01], [0.212, 10.096, 1.572], [4.496, 2.598, 7.647], [9.754, 5.182, 6.649], [7.8, 9.085, 5.762], [0.307, 7.39, 2.293]], "Si": [[9.183, 2.13, 3.511], [1.049, 6.688, 9.28], [4.108, 8.607, 10.271], [9.85, 4.485, 5.046], [3.391, 9.144, 1.442], [1.943, 8.978, 9.529], [4.872, 10.152, 7.236], [7.188, 7.486, 0.756], [7.741, 1.036, 1.262], [3.134, 2.063, 8.647], [8.09, 5.241, 2.494], [9.542, 0.93, 9.758], [4.668, 6.199, 10.257], [1.039, 10.659, 0.149], [2.46, 10.206, 7.356], [5.517, 8.717, 2.256], [5.646, 1.64, 10.219], [10.855, 6.503, 7.105], [1.232, 4.264, 10.194], [3.44, 6.09, 7.414], [4.891, 7.542, 4.203], [9.655, 10.301, 2.491], [2.95, 5.12, 0.591], [1.118, 8.957, 2.509], [1.381, 8.438, 5.483], [7.458, 2.498, 6.008], [0.284, 0.081, 4.702], [7.189, 4.695, 10.525], [0.466, 3.987, 2.831], [4.405, 2.271, 5.885], [6.108, 5.635, 4.855], [1.785, 2.836, 4.588], [9.533, 9.022, 5.356], [3.265, 0.315, 5.236], [7.806, 9.281, 9.271], [9.662, 7.237, 2.934], [2.671, 6.705, 4.229], [6.803, 10.549, 5.733], [3.032, 1.007, 0.555], [1.437, 6.042, 2.282], [9.529, 3.291, 0.689], [4.924, 1.025, 1.995], [4.738, 7.985, 6.574], [9.293, 0.348, 7.264], [8.76, 6.982, 9.252], [7.058, 7.765, 6.682], [5.716, 10.301, 9.389], [3.295, 3.115, 1.858], [6.286, 2.995, 3.428], [0.698, 1.593, 8.742], [8.096, 5.053, 7.351], [5.584, 3.805, 8.297], [3.801, 5.043, 5.41], [5.308, 10.561, 3.775]]}}, "structure_relaxed_by_dft": {"cubic_cell_side_angstrom": 11.012, "positions_angstrom": {"N": [[3.224, 3.374, 5.347], [8.051, 5.399, 9.095], [7.611, 1.987, 2.782], [6.248, 6.118, 0.044], [10.068, 0.608, 3.623], [6.146, 3.367, 9.891], [10.274, 10.496, 6.056], [1.697, 1.079, 4.97], [7.215, 6.094, 6.181], [4.585, 5.356, 8.655], [10.772, 7.795, 5.908], [8.322, 10.539, 1.569], [4.842, 2.707, 2.612], [1.115, 9.58, 4.135], [6.778, 4.684, 3.496], [9.453, 5.592, 3.677], [10.803, 3.908, 10.866], [1.966, 3.015, 2.889], [7.807, 0.824, 6.401], [8.745, 1.83, 0.016], [0.16, 0.756, 10.167], [7.1, 3.642, 7.285], [2.047, 0.824, 7.981], [10.384, 6.913, 8.726], [1.617, 6.321, 7.624], [1.694, 3.049, 9.02], [10.069, 3.087, 2.356], [6.094, 1.101, 0.737], [5.993, 2.488, 5.109], [3.878, 1.561, 10.132], [7.921, 7.993, 8.095], [10.067, 1.653, 8.122], [9.538, 8.858, 3.6], [8.239, 6.891, 1.992], [0.401, 3.828, 4.624], [8.157, 4.361, 0.927], [8.833, 10.617, 8.841], [8.216, 8.121, 10.521], [8.829, 3.037, 5.013], [0.187, 10.088, 1.553], [4.494, 2.602, 7.662], [9.753, 5.187, 6.641], [7.797, 9.087, 5.746], [0.341, 7.375, 2.293]], "Si": [[9.189, 2.118, 3.518], [1.01, 6.644, 9.294], [4.1, 8.639, 10.243], [9.864, 4.473, 5.046], [3.448, 9.28, 1.414], [1.896, 8.935, 9.594], [4.773, 10.16, 7.146], [7.195, 7.505, 0.779], [7.732, 1.035, 1.262], [3.114, 2.071, 8.656], [8.114, 5.241, 2.493], [9.517, 0.949, 9.745], [4.675, 6.217, 10.276], [1.004, 10.679, 0.136], [2.349, 10.151, 7.473], [5.548, 8.75, 2.3], [5.636, 1.648, 10.197], [10.857, 6.504, 7.096], [1.223, 4.318, 10.189], [3.415, 6.064, 7.399], [4.904, 7.513, 4.175], [9.654, 10.297, 2.493], [2.953, 5.077, 0.588], [1.137, 8.967, 2.468], [1.401, 8.427, 5.44], [7.475, 2.502, 6.023], [0.304, 0.055, 4.706], [7.192, 4.708, 10.532], [0.481, 3.951, 2.83], [4.432, 2.27, 5.899], [6.101, 5.623, 4.847], [1.798, 2.795, 4.606], [9.54, 9.013, 5.352], [3.333, 0.304, 5.261], [7.77, 9.3, 9.251], [9.691, 7.232, 2.934], [2.7, 6.69, 4.207], [6.817, 10.556, 5.708], [3.039, 0.967, 0.572], [1.458, 6.006, 2.299], [9.537, 3.292, 0.689], [4.94, 1.056, 2.013], [4.714, 7.969, 6.55], [9.295, 0.348, 7.259], [8.738, 6.998, 9.241], [7.046, 7.763, 6.663], [5.667, 10.337, 9.312], [3.338, 3.146, 1.904], [6.317, 3.001, 3.449], [0.681, 1.634, 8.734], [8.096, 5.052, 7.352], [5.574, 3.83, 8.299], [3.801, 5.006, 5.41], [5.347, 10.605, 3.757]]}}, "run_times": ["melt and quenches on learned NEPs in LAMMPS, and an anneal on PET-MAD-S 1.6, 6 runs (98 to 102 atoms): 5,178 to 5,794 s each on 4 vCPUs (AMD EPYC).", "r²SCAN+rVV10 relaxation in VASP, 6 runs (98 to 102 atoms): 382 to 830 s each on 16 vCPUs (AMD EPYC, Intel Xeon).", "r²SCAN response to a field in VASP, 3 runs (98 to 102 atoms): 2,168 to 5,906 s each on 16 vCPUs (AMD EPYC).", "r²SCAN+rVV10 force constants in VASP, 2 runs (98 to 102 atoms): 495 to 640 s each on 16 vCPUs (AMD EPYC).", "r²SCAN+rVV10 elastic constants in VASP, 6 runs (98 to 102 atoms): 745 to 1,150 s each on 16 vCPUs (AMD EPYC, Intel Xeon).", "HSE06 levels in VASP, 4 runs (98 to 102 atoms): 77 to 138 s each on 16 vCPUs (AMD EPYC, Intel Xeon).", "r²SCAN optical spectrum in VASP, 4 runs (98 to 102 atoms): 387 to 855 s each on 16 vCPUs (AMD EPYC).", "r²SCAN response to a field in VASP, with no result: 110 s on 16 vCPUs (AMD EPYC).", "r²SCAN response to a field in VASP (again, by damped steps, as the Born charges had missed their sum rule), with no result: 4,696 s on 16 vCPUs (AMD EPYC).", "r²SCAN response to a field in VASP (again, by damped steps, as the Born charges had missed their sum rule) (102 atoms): 3,271 s on 16 vCPUs (AMD EPYC)."]}